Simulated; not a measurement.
{"formula": "ScCuIn", "space_group": "Pmma", "property": "optical response and colour of a metal", "method": {"name": "r²SCAN", "program": "dft", "known_error": "In our tests on 21 metals, its reflectance near 633 nm missed the measured one by 4 percentage points in the median, but by 19 to 28 in copper, TiN and AuAl₂, and in an earlier test by 38 in VN."}, "notes": ["The spectrum is that of independent particles, without local fields or spin–orbit coupling. The free electrons' damping isn't calculated, but taken as 0.1 eV. The transitions between bands are smeared by 0.1 eV, and their lifetimes, which would smooth peaks and dips, are left out.", "A reflectance is a flat surface's at normal incidence, and the colour is that of its mirror reflection in daylight. They and ε are means over polarisations. The film is free-standing and has that mean ε, and the sunlight is AM1.5G. The sphere is far smaller than the wavelength, and a value for a range is a mean over photon energy. The dip is the lowest clear local minimum from 390 to 750 nm, and its place is only rough.", "The lowest plasmon is taken as the first energy at which ε₁ rises through zero with an ε₂ under 2, or under 5 if that zero is sharp. The strongest peak of energy loss can lie far higher. Over 8 eV ε₁ often grazes zero, so the plasmon can be many eV wide, and another zero could have counted. Its energy hasn't been tested against measurement."], "caution": "Some of these results are doubtful; see the notes after them.", "structure": {"cell": {"a": 12.885, "b": 3.477, "c": 7.453}, "sites": [["Sc", "2e", 0.25, 0, 0.1713], ["Sc", "4i", 0.051, 0, 0.7872], ["Cu", "2e", 0.25, 0, 0.5665], ["Cu", "4j", 0.0892, 0.5, 0.0668], ["In", "2f", 0.25, 0.5, 0.8368], ["In", "4j", 0.1115, 0.5, 0.4304]], "relaxed_in": "r²SCAN", "starting_structure": "a calculated one from the Alexandria database"}, "values": {"unscreened_plasma_energy_of_free_electrons_eV": 3.09, "least_unscreened_plasma_energy_over_polarisations_eV": 1.3, "polarisation_of_plasmon_and_onset": "along b", "lowest_plasmon_eV": 12.73, "interband_onset_eV": null, "reflectance_percent": {"450 nm": 49, "550 nm": 54, "633 nm": 57, "650 nm": 59}, "permittivity_at_633_nm": {"ε1": -3.0, "ε2": 21}, "dip_in_reflectance": {"wavelength_nm": 400, "reflectance_percent": 47}, "interband_ε2": {"0.5 eV": 41, "0.75 eV": 43, "1 eV": 50, "1.25 eV": 32, "1.5 eV": 28, "2 eV": 20, "3 eV": 13, "5 eV": 8.0}, "plasmonic_quality_−ε1/ε2_at_633_nm": 0.14, "colour_CIELAB": {"L*": 79, "a*": 1, "b*": 5, "C*": 5}, "sunlight_absorbed_by_an_opaque_piece_percent": 41, "daylight_through_a_10_nm_film_percent": 25, "width_of_hyperbolic_range_eV": 0.13, "absorption_of_a_small_sphere_in_water_um2_per_um3": {"400 to 700 nm": 16, "700 to 1350 nm": 4.5}, "mean_interband_ε2_from_800_to_2500_nm": 39}, "ground_state": {"method": "r²SCAN", "program": "dft", "energy_above_hull_meV_per_atom": 8, "magnetic_order": "none"}, "notes_on_the_results": {"notes": ["The free electrons' plasma energy is 3.09 eV (1.4 along a, 5.0 along b and 1.3 along c). The plasmon is given for light polarised along b, where the crystal conducts best. That polarisation's ε₁ first rises through zero at 2.80 eV, but with an ε₂ of 13 that is too damped to count as a plasmon. The lowest zero that is sharp, or has little loss, is the plasmon at 12.73 eV.", "Up to 8 eV, the mean ε₂ of the transitions between bands has a local peak of 53 at 0.9 eV. For light polarised along b, the ε₂ of the transitions between bands is already over 1 at 0.3 eV, the lowest energy that is looked at, so no onset is given. A clear window, in which it stays under 1 just above the plasmon, is looked for only where the plasmon lies under 5 eV.", "At 633 nm, by axis, ε is −3.4 + 23i along a, −5.7 + 17i along b and 0.19 + 22i along c. Depending on the polarisation, it reflects 59% along a, 58% along b and 55% along c, a contrast of 3 points by the unrounded values.", "The absorption of a small sphere of it in water has no strong, clear peak between 0.5 and 5 eV, but rises to 67 μm² per μm³ by 5 eV. The sphere's plasmon needs ε₁ near −3.5 and a small ε₂.", "From 0.31 eV to 0.44 eV the crystal is hyperbolic: ε₁ is negative for one polarisation and positive for another, and in both larger in size than ε₂. The loss matters least at 0.37 eV, where ε is 41 + 44i along a, −126 + 91i along b and 38 + 27i along c. Its lower end is set by the positive ε₁, and just beyond it ε is 30 + 32i along c. Its upper end is set by the negative ε₁, and just beyond it ε is −78 + 79i along b.", "r²SCAN puts the filled d bands of Cu too high, so any transitions from them begin too low, in a true metal by some tenths of an eV. Its free electrons move almost only along one direction. Such a metal often opens a gap by a Peierls distortion, which needs a larger cell or less symmetry than the relaxation allows.", "The remaining notes are on the crystal's structure and ground state.", "The crystal lies 8 meV per atom above another structure of this formula, one built by analogy with a form of YCuIn, in space group P-62m."]}, "run_times": {"this_property": ["r²SCAN single point with independent-particle optics (18 atoms, 198 k-points, 99-point k-mesh for the optics, 260 bands, k·p interpolation between the k-points): 82 s on 16 vCPUs (Intel Xeon)."]}}